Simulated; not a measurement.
{"formula": "HgGa2Se4", "space_group": "I-4", "property": "relaxed structure and ground state", "method": {"name": "AM05", "program": "VASP 6.6.1", "in_general": "The crystal is relaxed with density functional theory in VASP, a plane-wave PAW code, using AM05, a GGA functional, with spin. DFT starts from a learned potential's guess (PET-MAD or PET-OMat) where that lies near the starting structure, and from the starting structure too where the guess goes far. A few collinear magnetic orders are tried wherever a moment survives, and the relaxation keeps the starting symmetry unless such an order lowers it. All this is at 0 K, for perfectly ordered crystals, without zero-point energy, spin–orbit coupling, a Hubbard U or long-range dispersion forces. VASP gives the energies, forces and stresses, and our own optimiser moves the atoms and the cell, with the stress corrected for the finite cutoff."}, "values": {"volume_Å3_per_atom": 25.93, "density_g_per_cm3": 6.0, "formation_energy_eV_per_atom": -0.505, "band_gap_eV": 0.98, "least_direct_gap_eV": 0.98, "magnetic_order": "none"}, "structure": {"cell": {"a": 5.78, "c": 10.866}, "sites": [["Hg", "2a", 0, 0, 0], ["Ga", "2b", 0, 0, 0.5], ["Ga", "2c", 0, 0.5, 0.25], ["Se", "8g", 0.2248, 0.2398, 0.6391]], "relaxed_in": "AM05", "starting_structure": "a calculated one from the Materials Project", "before_relaxation": {"space_group": "I-4", "cell": {"a": 5.803, "c": 10.873}, "sites": [["Hg", "2a", 0, 0, 0], ["Ga", "2b", 0, 0, 0.5], ["Ga", "2c", 0, 0.5, 0.25], ["Se", "8g", 0.225, 0.237, 0.6388]]}}, "notes_on_the_results": {"notes": ["Relaxed HgGa₂Se₄: space group I-4, 7 atoms in the primitive cell, 25.93 Å³ per atom, 6.00 g/cm³", "Neighbours: Hg has 4 Se at 2.66 Å [HgSe₄ tetrahedron]. Ga1 has 4 Se at 2.43 Å [GaSe₄ tetrahedron, angles 103 to 113°]. Ga2 has 4 Se at 2.43 Å [GaSe₄ tetrahedron, angles 104 to 121°]. Se has 2 Ga at 2.43 Å and 1 Hg at 2.66 Å. The shortest Hg–Ga distance is 3.97 Å and Ga–Ga 3.97 Å.", "Formation energy: −0.505 eV per atom, from solid Hg (space group R-3m), α-Ga (space group Cmce) and trigonal Se (space group P3_121).", "Magnetism: no moments survive from a start with parallel spins.", "Band gap (AM05): 0.98 eV, direct, at Γ."]}, "run_times": {"this_calculation": ["VASP, AM05 single point, 3 runs (7 atoms): from 22 s (128 k-points) to 39 s (5×5×5 k-mesh) on 16 vCPUs, summing to 87 s.", "The learned potential PET-OMat, finite-difference Hessian to precondition DFT's relaxation (7 atoms): 6 s on 4 vCPUs (AMD EPYC).", "VASP, AM05 relaxation (7 atoms, 4×4×4 k-mesh, 3 steps): 76 s on 16 vCPUs (AMD EPYC).", "VASP, AM05 single point with band energies (7 atoms, 5×5×5 k-mesh, bands at 100 k-points): 85 s on 16 vCPUs (Intel Xeon).", "Together these used 67 vCPU-minutes."]}}